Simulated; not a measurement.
{"formula": "Ba3Au3Ga", "space_group": "C2/m", "property": "plasma frequency and Fermi velocity", "method": {"name": "r²SCAN", "program": "The DFT code and BoltzTraP2 26.3.1", "known_error": "In our tests on 28 metals, its plasma frequencies missed the measured ones by 13% in the median and were mostly too high, most of all in the magnets Fe and FeSn, at 1.7 and 2.6 times the measured."}, "notes": ["BoltzTraP2 interpolated the bands from 1009 irreducible k-points. The sums over the Fermi surface are at 300 K, without spin–orbit coupling. The plasma frequency is Drude's, unscreened. All electrons are taken to have one mean free path λ, which isn't calculated. Correlations that make electrons heavier are left out."], "values": {"plasma_frequency_eV": 2.28, "rms_fermi_velocity_1e5_m_per_s": 3.2, "resistivity_times_mean_free_path_1e-16_ohm_m2": 32.7, "lowest_plasma_frequency_eV": 1.76, "highest_plasma_frequency_eV": 2.57, "resistivity_times_mean_free_path_along_best_axis_1e-16_ohm_m2": 26.7, "resistivity_times_mean_free_path_along_worst_axis_1e-16_ohm_m2": 48.2}, "structure": {"cell": {"a": 12.293, "b": 4.572, "c": 16.444, "beta": 107.9}, "sites": [["Ba", "4i", 0.0203, 0, 0.3881], ["Ba", "4i", 0.1037, 0, 0.9224], ["Ba", "4i", 0.2305, 0, 0.235], ["Au", "4i", 0.3362, 0, 0.454], ["Au", "4i", 0.3901, 0, 0.9224], ["Au", "4i", 0.4815, 0, 0.7674], ["Ga", "4i", 0.255, 0, 0.5889]], "relaxed_in": "r²SCAN", "starting_structure": "a calculated one from the Alexandria database"}, "ground_state": {"method": "r²SCAN", "program": "dft", "energy_above_hull_meV_per_atom": 46, "magnetic_order": "none"}, "notes_on_the_results": {"notes": ["The plasma frequency is 2.57 eV at 13° from the normal to the ab plane, 2.43 along b and 1.76 at 13° from a, with a root mean square of 2.28. On their own k-mesh, these sums have 0.61 states per eV and atom at the Fermi level.", "The resistivity times λ is 26.7 × 10⁻¹⁶ Ω m² at 12° from the normal to the ab plane, 29.9 along b and 48.2 at 12° from a, with a harmonic mean of 32.7."]}, "run_times": {"this_property": ["r²SCAN single point with band energies, 7 runs (14 atoms, 120 k-points): from 17 s (bands at 58 k-points) to 2.0 min (bands at 320 k-points) on 16 vCPUs, summing to 7.0 min.", "BoltzTraP2, band interpolation and Boltzmann transport, 4 runs (14 atoms): from 2 s (9 bands, 148 irreducible k-points) to 8 s (9 bands, 1,009 irreducible k-points) on 4 vCPUs (Intel Xeon), summing to 17 s.", "Together these used 1.9 vCPU-hours."]}}